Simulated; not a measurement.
{"formula": "La2SnF8", "space_group": "C2/m", "property": "elastic stiffness", "method": {"name": "r²SCAN, from the stresses under strains of about 1% with the atoms relaxed, at 0 K", "program": "dft", "known_error": "In our tests of r²SCAN on semiconductors and insulators without moments, the bulk modulus was typically 6% from the measured one (167 crystals), and the shear modulus 4%, mostly too high (57)."}, "notes": ["The constants are the independent ones, in Voigt's notation, with x along a and y in the plane of a and b.", "The first three moduli are a polycrystal's, as Hill's means of Reuss's and Voigt's bounds, and they give the sound speeds and the Debye temperature. The hydrostatic bulk modulus is a single crystal's, in the limit of zero pressure. The minimum conductivity is Cahill's estimate of what vibrations alone would carry in the same solid fully disordered, at high temperature, and isn't the crystal's.", "An elastically stable crystal can still have unstable vibrations.", "The values leave out spin–orbit coupling.", "The remaining notes are on the crystal's structure and ground state.", "The gap of a halide in r²SCAN is typically 25 to 35% too narrow, by our tests."], "caution": "Some of these results are doubtful; see the notes after them.", "values": {"bulk_modulus_GPa": 73.7, "shear_modulus_GPa": 31.5, "young_modulus_GPa": 82.8, "poisson_ratio": 0.31, "elastically_stable": true, "elastic_constants_GPa": {"C11": 95.0, "C12": 65.5, "C13": 39.9, "C22": 181, "C23": 91.3, "C33": 122, "C44": 49.8, "C55": 29.4, "C66": 33.8, "C15": -27.4, "C25": 0.2, "C35": -2.1, "C46": 1.3}, "density_g_per_cm3": 5.79, "hydrostatic_bulk_modulus_GPa": 59.4, "bulk_modulus_bounds_GPa": [59.4, 87.9], "shear_modulus_bounds_GPa": [27.0, 36.0], "universal_anisotropy_index": 2.1, "bulk_over_shear_modulus": 2.34, "young_moduli_along_x_y_z_GPa": [45.3, 88.4, 75.4], "linear_compressibilities_along_x_y_z_per_TPa": [13.4, -2.19, 5.68], "longitudinal_sound_speed_km_per_s": 4.47, "transverse_sound_speed_km_per_s": 2.33, "mean_sound_speed_km_per_s": 2.61, "debye_temperature_K": 320, "minimum_lattice_thermal_conductivity_W_per_m_K": 0.86}, "structure": {"cell": {"a": 14.515, "b": 4.006, "c": 5.841, "beta": 112.19}, "sites": [["La", "4i", 0.3286, 0, 0.3261], ["Sn", "2a", 0, 0, 0], ["F", "4i", 0.0973, 0, 0.4479], ["F", "4i", 0.1754, 0, 0.9542], ["F", "4i", 0.2896, 0, 0.6859], ["F", "4i", 0.4731, 0, 0.2219]], "relaxed_in": "r²SCAN", "starting_structure": "a calculated one from the Alexandria database"}, "ground_state": {"method": "r²SCAN", "program": "dft", "energy_above_hull_meV_per_atom": 64, "magnetic_order": "none"}, "notes_on_the_results": {"notes": ["The crystal is so anisotropic that its polycrystal's bulk modulus, and what follows from that, is only a rough guide."]}, "run_times": {"this_property": ["r²SCAN relaxation in a fixed cell for the elastic constants, 9 runs (11 atoms, 135 k-points): from 8 s (1 step) to 18 s (4 steps) on 16 vCPUs (Intel Xeon), summing to 1.8 min."]}}